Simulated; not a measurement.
{"formula": "CoPd9Cu2", "space_group": "P4/mmm", "property": "magnetic ground state among collinear orders", "method": {"name": "r²SCAN", "program": "dft", "known_error": "On metals of V to Ni other than oxides and halides in our tests, it told rightly whether a magnet has a net moment or is an antiferromagnet in 82 of 96, made strong magnets' net moments 14% too large on average, and gave moments to 13 of 22 that have no magnetic order. Its competing phases and elements may have used any of our builds. Put on one zero, their energies agreed within 0.13 meV per atom in nine of ten, but about one magnetic run in fifty ended in another state."}, "notes": ["The moments are spins alone, and a site's is that within a sphere whose radius is about 0.4 of its atom's shortest bond.", "A label such as Pd1 counts that element's sites, in the structure's order.", "Moments that are too large can reverse the polarisation's sign, as they do in iron.", "r²SCAN puts the magnetic metals Cr, Fe and Co too low in energy beside many of their compounds, so one that has been made can seem unstable, most of all where that element is among its competing phases.", "In our tests r²SCAN made most magnetic metals' net moments too large, a few by over half. A weak moment can be several times too large, and even a large one may not be real."], "caution": "Some of these results are doubtful; see the notes after them.", "structure": {"cell": {"a": 3.843, "c": 11.534}, "sites": [["Co", "1a", 0, 0, 0], ["Pd", "1c", 0.5, 0.5, 0], ["Pd", "2e", 0, 0.5, 0.5], ["Pd", "2h", 0.5, 0.5, 0.3332], ["Pd", "4i", 0, 0.5, 0.1664], ["Cu", "2g", 0, 0, 0.3345]], "relaxed_in": "r²SCAN", "starting_structure": "a calculated one from the Alexandria database"}, "values": {"magnetic_order": "ferromagnetic", "kind_of_order_is_decided_in_this_method": false, "net_moment_μB_per_formula_unit": 4.29, "magnetisation_T": 0.29, "site_moments_μB": {"Co": 2.36, "Pd1": 0.29, "Pd2": 0.18, "Pd3": 0.2, "Pd4": 0.26}, "spin_polarisation_at_fermi_level_percent": -26, "list_of_orders": [{"order": "parallel spins", "energy_meV_per_magnetic_atom": 0}, {"order": "spins opposed in none of the Co–Co pairs at 3.84 Å and all at 11.53 Å", "energy_meV_per_magnetic_atom": 7.4}, {"order": "spins opposed in 1/4 of the Co–Co pairs at 3.84 Å and none at 11.53 Å", "energy_meV_per_magnetic_atom": 12.1}, {"order": "spins opposed in half of the Co–Co pairs at 3.84 Å and all at 11.53 Å", "energy_meV_per_magnetic_atom": 38}, {"order": "spins opposed in all of the Co–Co pairs at 3.84 Å and all at 11.53 Å", "energy_meV_per_magnetic_atom": 79}]}, "ground_state": {"method": "r²SCAN", "program": "dft", "energy_above_hull_meV_per_atom": 17}, "notes_on_the_results": {"notes": ["By their coarse meshes of k-points, the list's energies can be several meV off.", "The polarisation is averaged over about 0.1 eV, and is negative since it favours the minority spin.", "The magnetic order is undecided, since the lowest states are too close to rank with confidence. One of them has opposed spins and no net moment, and the values are for another.", "This is the lowest state found from eight collinear starts. The list's distances and energies, per Co, are from rougher runs with fewer k-points, on the structure relaxed from parallel spins. With the two compared states relaxed and with the full k-points, the best other state lies 3.8 meV per Co higher. The list leaves out further states, from +40 up."]}}